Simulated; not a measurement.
{"material": "amorphous SiO₂/largely crystalline HfO₂ with an oxide layer of Li", "family": "dipole layers between amorphous silica and largely crystalline hafnia", "design": {"dopant": "Li", "codopant": null, "share": 50}, "added_cations_1e14_per_cm2": {"Li": 7.26}, "method": "Learned potentials made this structure. NEP89 quenched the two films, and PET-MAD relaxed them, and then, with every mass set to 25 u, melted the middle of the stack at 5000 K, held it at 3200 K for 4.5 ps, cooled it to 1400 K in 9 ps and then to 100 K, and relaxed it. r²SCAN at 500 eV (PAW, Γ point, dipole correction) then relaxed it for up to 12 steps, towards 0.12 eV/Å. Atoms tagged 0 stayed where the potentials put them, and those tagged 2 moved as one body. The undoped stacks' and crystalline oxides' values were calculated beforehand in the DFT code, with the same PAW files. A threshold shift is the vacuum step of a blank, which is the same stack with a layer of HfO₂, less this stack's.", "check_against_measurements": "This method missed its check: for six elements, differences between mean shifts were 0.32 V off, where 0.25 was allowed and predicting no change gives 0.44. That supports a large change's direction, and not its size. The other quantities are unchecked. No measured shift was compared for Li.", "limits": "There is no silicon channel, gate metal or fixed charge, and the layer was put at the interface by hand. The potentials have no explicit long-range electrostatics. PET-MAD's energies favour large dipoles more than r²SCAN's do, so it probably exaggerates differences between layers. The slab's free faces can set its gap. The melt's height is fixed by an assumed volume for each oxide, which the added thickness mostly repeats.", "note": "This is one small glass. Its step scatters from glass to glass by 0.6 to 1.2 V, depending on the layer, so only the mean of many is a prediction. A state's shares are as the DFT code divides it among the atoms, and another division would give other shares.", "zero_of_the_shifts": "The blank only adds HfO₂ to HfO₂, which should shift nothing, yet its vacuum step lies 0.26 ± 0.05 V from that of the stack with no layer, for an unknown cause. So the zero of these shifts is unsure by about that much, and those from the blank were mostly more negative than the measured ones.", "threshold_shift_of_all_cells_V": {"mean": -0.852, "standard_error": 0.079, "cells": 126, "mean_from_the_stack_with_no_layer": -0.586}, "r2SCAN": {"vacuum_step_hafnia_less_silica_eV": -0.116, "slab_gap_eV": 3.31, "highest_filled_state_shares": {"O": 0.95, "Si": 0.0, "Hf": 0.04, "Li": 0.0}, "lowest_empty_state_shares": {"O": 0.66, "Si": 0.32, "Hf": 0.0, "Li": 0.02}, "threshold_shift_V": -0.86, "largest_force_left_eV_per_angstrom": 0.255, "dopants": {"Li": {"effective_coordination_number": 3.37, "oxygen_bond_angstrom": 2.0, "share_of_its_oxygens_on_Si": 0.65, "share_of_its_oxygens_on_Hf": 0.52}}, "Si_O_Si_bridges": 42, "oxygens_on_one_Si": 12, "O_O_bonds": 0}, "structure_from_the_learned_potentials": {"cell_angstrom": [10.5, 10.5, 28.0], "elements": "O O O O O O Si O Si Si Si O O O O O Si Si Si O O O O O O Si Si Si O O O Si O O O O Si O O O O Si O O O O Si Si O O Si Si O O Si O O O O O Si Si Si Si O O O Si O O O Si O O Hf O O Hf O Hf O O O Hf O Hf O O O O Hf O Hf Hf Hf Hf O O O O O O Hf O O O Hf O Hf O O O O Hf O O Hf Hf O O O Hf O O Hf O Hf O O O Hf Hf O O O Hf Hf O O O O Hf O O O Li Li Li Li Li O Li Li Li O O", "tags": "101110011011010001010010011000100001011110010000100011110011111001010101211122122221221112212111211211222111121122221212211221122111221221112221111111111111", "positions_angstrom": [[7.842, 2.522, 10.171], [5.072, 6.774, 6.762], [4.506, 7.057, 10.235], [7.781, 5.182, 12.312], [1.288, 8.306, 12.123], [7.881, 7.636, 6.425], [1.552, 8.604, 6.768], [6.963, 7.978, 11.069], [4.519, 5.317, 9.95], [4.148, 9.952, 6.6], [7.945, 9.284, 11.068], [4.403, 9.79, 12.818], [2.979, 3.093, 6.669], [4.027, 4.183, 10.868], [3.766, 5.393, 8.492], [9.77, 1.144, 8.857], [4.413, 2.364, 6.901], [7.077, 0.696, 13.335], [8.202, 1.289, 9.261], [6.832, 4.562, 14.773], [1.189, 4.68, 8.251], [5.832, 3.13, 6.593], [0.143, 0.375, 12.56], [2.469, 7.542, 7.632], [9.342, 5.638, 5.704], [1.206, 6.711, 11.832], [4.36, 0.762, 12.153], [9.357, 4.074, 6.151], [6.7, 7.83, 8.617], [0.802, 9.751, 7.631], [1.218, 6.549, 10.152], [0.252, 5.694, 9.112], [4.373, 0.968, 6.053], [9.897, 6.681, 8.112], [2.63, 5.498, 6.169], [6.223, 5.502, 9.791], [3.447, 0.871, 9.054], [9.82, 3.504, 12.167], [0.962, 9.883, 10.184], [2.464, 5.817, 12.341], [5.202, 5.836, 13.048], [7.42, 2.819, 6.873], [1.883, 1.278, 8.871], [3.293, 7.639, 13.715], [0.444, 3.66, 6.063], [4.423, 2.023, 8.489], [1.805, 4.212, 6.794], [0.62, 0.262, 8.87], [7.722, 10.053, 12.429], [3.784, 10.035, 8.193], [9.432, 7.019, 6.572], [6.34, 7.835, 7.039], [4.823, 8.772, 15.292], [9.558, 5.1, 10.118], [6.143, 7.155, 9.977], [10.326, 6.103, 12.409], [8.34, 2.939, 5.465], [7.462, 1.465, 7.806], [4.275, 1.094, 15.661], [3.91, 0.604, 10.585], [3.646, 6.108, 13.508], [6.765, 5.682, 13.629], [3.728, 9.113, 14.164], [3.541, 6.37, 7.217], [8.438, 3.956, 7.549], [7.745, 10.301, 9.818], [2.795, 9.296, 5.895], [9.335, 4.965, 11.802], [5.598, 9.187, 6.475], [9.46, 8.76, 11.195], [0.24, 7.899, 6.028], [0.316, 9.554, 11.658], [7.747, 3.034, 20.517], [8.648, 8.279, 18.914], [10.142, 7.554, 16.933], [0.714, 6.413, 15.744], [7.747, 10.035, 20.518], [3.909, 1.28, 21.014], [2.759, 3.134, 16.16], [1.243, 6.529, 22.11], [7.791, 1.282, 22.474], [10.275, 6.531, 20.716], [10.274, 3.031, 20.718], [6.774, 2.995, 18.46], [2.538, 4.78, 22.486], [1.244, 3.029, 22.11], [9.916, 3.642, 15.248], [3.613, 1.282, 18.933], [8.126, 2.914, 17.015], [7.79, 4.782, 22.473], [6.498, 3.029, 22.104], [3.695, 9.455, 17.853], [9.161, 4.78, 21.002], [1.33, 4.515, 15.467], [7.364, 6.603, 18.388], [4.925, 0.604, 17.426], [0.097, 1.28, 22.53], [3.621, 4.684, 18.944], [6.477, 9.84, 17.16], [5.351, 1.279, 22.535], [8.943, 6.006, 17.419], [9.23, 1.152, 18.683], [1.244, 10.029, 22.11], [0.097, 4.781, 22.532], [2.497, 6.533, 20.528], [6.222, 7.288, 16.998], [2.821, 3.116, 18.226], [1.494, 3.153, 13.828], [2.543, 1.48, 14.806], [10.273, 10.029, 20.719], [5.075, 2.808, 17.464], [1.284, 1.369, 17.957], [5.022, 10.03, 20.722], [6.498, 6.529, 22.103], [2.538, 1.283, 22.487], [5.35, 8.279, 22.535], [7.967, 10.143, 18.399], [9.161, 1.28, 21.002], [0.846, 8.636, 18.054], [2.496, 3.034, 20.527], [7.748, 6.534, 20.517], [6.856, 8.61, 15.469], [3.268, 5.194, 14.768], [2.538, 8.282, 22.484], [3.91, 8.279, 21.013], [0.84, 3.9, 17.496], [10.162, 2.327, 17.044], [5.351, 4.78, 22.535], [7.79, 8.281, 22.472], [8.783, 8.863, 16.314], [1.993, 10.134, 18.527], [10.182, 2.172, 13.622], [0.096, 8.278, 22.532], [5.022, 3.03, 20.722], [7.248, 7.136, 14.153], [6.498, 10.028, 22.104], [9.161, 8.28, 21.002], [8.089, 1.944, 13.588], [6.783, 0.011, 14.718], [6.47, 1.04, 18.866], [5.022, 6.529, 20.721], [3.909, 4.779, 21.014], [2.496, 10.036, 20.528], [6.62, 4.895, 18.846], [2.45, 9.97, 14.627], [2.77, 7.978, 9.748], [4.41, 7.948, 16.92], [7.421, 2.866, 15.155], [4.58, 3.968, 15.787], [7.858, 4.266, 9.448], [3.336, 1.726, 12.918], [7.213, 2.904, 11.862], [8.472, 4.748, 15.978], [2.844, 3.517, 12.212], [0.399, 1.305, 15.425], [5.879, 1.377, 12.403]]}, "structure_after_r2SCAN": {"cell_angstrom": [10.5, 10.5, 28.0], "elements": "O O O O O O Si O Si Si Si O O O O O Si Si Si O O O O O O Si Si Si O O O Si O O O O Si O O O O Si O O O O Si Si O O Si Si O O Si O O O O O Si Si Si Si O O O Si O O O Si O O Hf O O Hf O Hf O O O Hf O Hf O O O O Hf O Hf Hf Hf Hf O O O O O O Hf O O O Hf O Hf O O O O Hf O O Hf Hf O O O Hf O O Hf O Hf O O O Hf Hf O O O Hf Hf O O O O Hf O O O Li Li Li Li Li O Li Li Li O O", "tags": "101110011011010001010010011000100001011110010000100011110011111001010101211122122221221112212111211211222111121122221212211221122111221221112221111111111111", "positions_angstrom": [[7.827, 2.556, 10.115], [5.072, 6.774, 6.762], [4.489, 7.061, 10.224], [7.817, 5.025, 12.079], [1.3, 8.255, 12.105], [7.881, 7.636, 6.425], [1.552, 8.604, 6.768], [6.935, 7.995, 11.077], [4.529, 5.314, 9.94], [4.148, 9.952, 6.6], [7.908, 9.288, 11.256], [4.544, 9.723, 12.696], [2.979, 3.093, 6.669], [4.045, 4.138, 10.807], [3.766, 5.393, 8.492], [9.77, 1.144, 8.857], [4.413, 2.364, 6.901], [7.1, 0.653, 13.521], [8.202, 1.289, 9.261], [6.834, 4.373, 14.472], [1.189, 4.68, 8.251], [5.832, 3.13, 6.593], [0.227, 0.36, 12.511], [2.469, 7.542, 7.632], [9.342, 5.638, 5.704], [1.22, 6.667, 11.805], [4.492, 0.708, 12.088], [9.357, 4.074, 6.151], [6.7, 7.83, 8.617], [0.802, 9.751, 7.631], [1.213, 6.558, 10.123], [0.252, 5.694, 9.112], [4.373, 0.968, 6.053], [9.897, 6.681, 8.112], [2.63, 5.498, 6.169], [6.216, 5.527, 9.761], [3.447, 0.871, 9.054], [9.856, 3.393, 11.983], [0.932, 9.825, 10.152], [2.508, 5.798, 12.244], [5.319, 5.786, 12.749], [7.42, 2.819, 6.873], [1.883, 1.278, 8.871], [3.53, 7.581, 13.557], [0.444, 3.66, 6.063], [4.423, 2.023, 8.489], [1.805, 4.212, 6.794], [0.62, 0.262, 8.87], [7.587, 9.794, 12.772], [3.784, 10.035, 8.193], [9.432, 7.019, 6.572], [6.34, 7.835, 7.039], [5.039, 8.794, 15.131], [9.57, 5.056, 10.034], [6.128, 7.172, 9.981], [10.351, 6.0, 12.339], [8.34, 2.939, 5.465], [7.462, 1.465, 7.806], [4.164, 0.748, 15.546], [4.015, 0.561, 10.531], [3.793, 6.053, 13.297], [6.84, 5.532, 13.375], [3.855, 9.063, 14.036], [3.541, 6.37, 7.217], [8.438, 3.956, 7.549], [7.753, 10.391, 10.058], [2.795, 9.296, 5.895], [9.391, 4.864, 11.682], [5.598, 9.187, 6.475], [9.428, 8.778, 11.321], [0.24, 7.899, 6.028], [0.343, 9.518, 11.658], [8.198, 2.87, 19.984], [9.18, 8.093, 18.388], [10.4, 7.521, 16.496], [0.977, 6.381, 15.33], [8.198, 9.872, 19.985], [4.36, 1.117, 20.482], [3.04, 3.045, 15.709], [1.694, 6.366, 21.577], [8.242, 1.119, 21.942], [10.726, 6.368, 20.183], [10.726, 2.868, 20.185], [6.949, 2.892, 18.076], [2.989, 4.616, 21.953], [1.695, 2.866, 21.577], [10.137, 3.629, 15.04], [4.159, 1.057, 18.401], [8.44, 2.885, 16.794], [8.242, 4.618, 21.94], [6.949, 2.865, 21.571], [4.116, 9.085, 17.621], [9.612, 4.617, 20.469], [1.568, 4.464, 15.201], [7.593, 6.563, 17.892], [5.394, 0.134, 16.922], [0.548, 1.116, 21.998], [4.135, 4.486, 18.415], [6.772, 9.008, 17.223], [5.802, 1.115, 22.003], [9.154, 5.972, 16.897], [9.688, 0.981, 18.273], [1.695, 9.865, 21.578], [0.548, 4.617, 21.999], [2.948, 6.37, 19.996], [6.418, 6.768, 16.304], [3.356, 2.886, 17.702], [1.593, 3.08, 13.568], [2.561, 1.333, 14.623], [10.724, 9.866, 20.186], [5.468, 2.63, 16.817], [1.76, 1.309, 17.525], [5.473, 9.866, 20.19], [6.949, 6.365, 21.571], [2.989, 1.12, 21.954], [5.802, 8.115, 22.002], [8.444, 9.93, 17.856], [9.612, 1.117, 20.47], [1.195, 8.612, 17.498], [2.947, 2.871, 19.994], [8.199, 6.37, 19.984], [7.047, 8.343, 15.19], [3.517, 5.152, 14.57], [2.99, 8.118, 21.951], [4.361, 8.116, 20.48], [1.224, 3.864, 17.183], [10.476, 2.309, 16.851], [5.802, 4.616, 22.002], [8.241, 8.118, 21.939], [8.993, 8.839, 15.858], [2.425, 10.002, 18.024], [10.255, 2.18, 13.516], [0.548, 8.115, 21.999], [5.473, 2.866, 20.19], [7.447, 6.961, 13.817], [6.949, 9.865, 21.572], [9.612, 8.116, 20.469], [8.182, 1.841, 13.581], [6.802, 0.19, 15.041], [6.967, 0.828, 18.122], [5.473, 6.365, 20.188], [4.36, 4.616, 20.481], [2.947, 9.872, 19.995], [7.014, 4.82, 18.382], [2.475, 9.784, 14.405], [2.758, 7.975, 9.771], [4.627, 7.545, 16.591], [7.298, 2.698, 15.2], [4.952, 4.012, 15.384], [7.795, 4.298, 9.472], [3.443, 1.649, 12.807], [7.373, 2.811, 11.892], [8.637, 4.588, 15.703], [2.907, 3.391, 12.117], [0.497, 1.218, 15.229], [5.995, 1.305, 12.447]]}, "run_times": ["melt and quench of 2 cells with the learned potential PET-MAD, 64 runs (156 atoms): 1,979 to 5,468 s each on 4 vCPUs (AMD EPYC, Intel Xeon).", "r²SCAN relaxation, 126 runs (156 atoms): 79 to 797 s each on 16 vCPUs (AMD EPYC, Intel Xeon).", "HSE06 single point, 4 runs (156 atoms): 360 to 636 s each on 16 vCPUs (AMD EPYC, Intel Xeon)."]}